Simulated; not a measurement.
{"formula": "EuY2F8", "space_group": "Cm", "property": "band gap", "method": {"name": "HSE06, without phonons or spin–orbit coupling", "program": "our DFT code", "known_error": "In our tests on three rock-salt chalcogenides of divalent europium, HSE06's gap was 1 to 1.5 eV narrower than the measured one, and we have no test on its other compounds."}, "notes": ["The least direct gap is taken within one spin.", "With divalent europium this gap depends on the code: VASP's is usually about 0.3 eV narrower than our DFT code's.", "HSE06 with spin–orbit coupling isn't set up here for magnets.", "Coordinates of k are in the reciprocal axes of the conventional cell.", "The remaining notes are on the crystal's structure and ground state.", "r²SCAN can make the volume of a compound of divalent Eu 5% too small.", "r²SCAN puts europium's filled 4f states too high, so the real gap may be much wider than r²SCAN's.", "r²SCAN can choose the wrong magnetic order, or give one to a crystal that really has none."], "caution": "The crystal's structure or ground state is in some doubt; see the notes after the results.", "structure": {"cell": {"a": 6.903, "b": 10.259, "c": 4.215, "beta": 101.96}, "sites": [["Eu", "2a", 0, 0, 0], ["Y", "4b", 0.0031, 0.322, 0.4538], ["F", "2a", 0.3842, 0, 0.1611], ["F", "2a", 0.6243, 0, 0.7458], ["F", "4b", 0.0002, 0.2479, 0.9513], ["F", "4b", 0.1906, 0.1358, 0.5185], ["F", "4b", 0.3123, 0.364, 0.3749]], "relaxed_in": "r²SCAN", "starting_structure": "a calculated one from the Alexandria database"}, "values": {"band_gap_eV": 3.93, "gap_type": "indirect, but nearly direct", "valence_top_at": "zone-boundary point k = (0, 0, 0.5)", "conduction_bottom_at": "Γ", "least_direct_gap_eV": 3.94, "least_direct_gap_at": "Γ", "band_gap_with_spin_orbit_eV": null}, "ground_state": {"method": "r²SCAN", "program": "our DFT code", "energy_above_hull_meV_per_atom": 13, "band_gap_eV": 1.53, "magnetic_order": "ferromagnetic", "kind_of_order_is_decided_in_this_method": false}, "notes_on_the_results": {"notes": ["Both edges belong to the majority spin.", "The remaining notes are on the crystal's structure and ground state.", "The magnetic order is undecided, since the lowest states are too close to rank with confidence.", "The gap depends on the order: in r²SCAN and on the same k-points, another state, with opposed spins and no net moment, has a gap that is 0.05 eV wider."]}, "run_times": {"this_property": ["Our DFT code, HSE06 single point with band energies (11 atoms, 54 k-points, bands at 4 k-points, spin-polarised): 53 s on 16 vCPUs (Intel Xeon)."]}}